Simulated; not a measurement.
{"formula": "Ba3Sr3As4P2", "space_group": "P-62m", "property": "lattice thermal conductivity", "of": {"temperature_K": 600}, "method": {"name": "the phonons' Boltzmann equation with three-phonon, four-phonon and isotope scattering, and wave-like tunnelling between branches, on forces from r²SCAN+rVV10", "program": "The DFT code, phono3py 4.13 and FourPhonon 1.3, with our own scripts for the force constants", "known_error": "In our test of r²SCAN near 300 K on 7 crystals with such strongly damped phonons, it was typically a factor of 1.4 from the measured value, and mostly too low."}, "notes": ["Ba and Sr are ordered here on sites with like surroundings, over which a real sample may mix them at random. The conductivity is the ordered model's. Scattering by disorder is left out, so the disordered alloy's may be several times lower, above all where it mixes unlike masses.", "The conductivity is a mean over directions, for the perfect lattice as it is at 0 K, whether or not that survives to this temperature.", "The force constants were fitted to the forces in 90 randomly displaced supercells, with Born charges found by perturbation theory with r²SCAN.", "The strongest bonds set the cubic forces' share, which says little of a loosely held atom.", "The carriers' medians are weighted by the heat that each mode carries, and that of the free path needn't be the product of the other two. These medians follow whichever modes still carry the heat, so more scattering can raise them.", "Branches are counted from the lowest at each wavevector.", "The phonons' mesh has 891 wavevectors, and a listed mode's share of the heat is that of all its equivalent wavevectors together. The modes nearest Γ also stand for the longer waves that the mesh misses, so their shares, and those of the lowest frequencies, depend on the mesh.", "Tunnelling between branches is in the conductivity, and is left out of the shares of the heat and of the medians.", "Wavevectors q are in the reciprocal axes of the conventional cell."], "caution": "Some of these results are doubtful; see the notes after them.", "values": {"conductivity_W_per_m_K": 1.4, "conductivity_by_axis_W_per_m_K": {"a": 1.3, "b": 1.3, "c": 1.4}, "isotopically_pure_conductivity_W_per_m_K": 1.4, "conductivity_in_100_nm_grains_W_per_m_K": 1.1, "conductivity_by_axis_within_one_100_nm_grain_W_per_m_K": {"a": 1.1, "b": 1.1, "c": 1.2}, "frequency_below_which_heat_is_carried_in_100_nm_grains_cm-1": {"50%": 53, "90%": 103}, "percent_of_heat_by_the_lowest_three_branches_in_100_nm_grains": 60, "lattice_thermal_diffusivity_mm2_per_s": 1.1, "isochoric_heat_capacity_MJ_per_m3_K": 1.27, "heat_carriers": {"median_free_path_nm": 13, "median_speed_km_per_s": 2.1, "median_lifetime_ps": 5.1, "percent_of_heat_capacity_that_carries_half_the_heat": 1.7}, "frequency_below_which_heat_is_carried_cm-1": {"50%": 44, "90%": 96}, "percent_of_heat_by_frequency_cm-1": {"0 to 20": 21, "20 to 40": 24, "40 to 60": 22, "60 to 80": 18, "80 to 100": 7, "100 to 120": 5, "over 120": 4}, "percent_of_heat_by_branch": {"1": 26, "2": 13, "3": 28, "4": 6, "5": 3, "6": 4, "7 to 36": 19}, "modes_that_carry_the_most_heat": [{"branch": 3, "at": "q = (1/9, 0, 0)", "equivalent_wavevectors": 6, "frequency_cm-1": 20, "speed_km_per_s": 3.9, "lifetime_ps": 35, "percent_of_heat": 5.7}, {"branch": 1, "at": "q = (1/9, 0, 1/11)", "equivalent_wavevectors": 12, "frequency_cm-1": 15, "speed_km_per_s": 2.1, "lifetime_ps": 54, "percent_of_heat": 4.5}, {"branch": 1, "at": "q = (1/9, 0, 0)", "equivalent_wavevectors": 6, "frequency_cm-1": 11, "speed_km_per_s": 2.1, "lifetime_ps": 60, "percent_of_heat": 2.9}, {"branch": 3, "at": "q = (0, 0, 1/11)", "equivalent_wavevectors": 2, "frequency_cm-1": 19, "speed_km_per_s": 4.0, "lifetime_ps": 41, "percent_of_heat": 2.4}, {"branch": 3, "at": "q = (1/9, 1/9, 0)", "equivalent_wavevectors": 6, "frequency_cm-1": 34, "speed_km_per_s": 3.8, "lifetime_ps": 18, "percent_of_heat": 2.1}, {"branch": 3, "at": "q = (1/9, 0, 1/11)", "equivalent_wavevectors": 12, "frequency_cm-1": 29, "speed_km_per_s": 4.0, "lifetime_ps": 6.5, "percent_of_heat": 2.0}, {"branch": 2, "at": "q = (1/9, 0, 1/11)", "equivalent_wavevectors": 12, "frequency_cm-1": 16, "speed_km_per_s": 2.3, "lifetime_ps": 18, "percent_of_heat": 1.8}, {"branch": 3, "at": "q = (2/9, 1/9, 1/11)", "equivalent_wavevectors": 24, "frequency_cm-1": 55, "speed_km_per_s": 3.4, "lifetime_ps": 5.1, "percent_of_heat": 1.6}], "heat_capacity_weighted_anharmonic_linewidth_percent_of_frequency": 4.4, "cubic_forces_at_classical_thermal_displacements_percent_of_harmonic": 30, "four_phonon_percent_of_heat_carrying_phonons_scattering": 10, "tunnelling_percent_of_conductivity": 12}, "structure": {"cell": {"a": 8.37, "c": 6.387}, "sites": [["Ba", "3f", 0.3568, 0, 0], ["Sr", "3g", 0.6979, 0, 0.5], ["As", "4h", "1/3", "2/3", 0.3048], ["P", "2e", 0, 0, 0.1809]], "relaxed_in": "r²SCAN+rVV10", "starting_structure": "a calculated one from the Open Quantum Materials Database"}, "ground_state": {"method": "r²SCAN+rVV10", "program": "dft", "energy_above_hull_meV_per_atom": 19, "magnetic_order": "none"}, "notes_on_the_results": {"notes": ["The conductivity would be 12% higher without four-phonon scattering, and unchanged in the relaxation-time approximation.", "Our own correction for the longest sound waves, which phono3py's mesh samples poorly, gives 8% of the conductivity.", "The grains' walls are taken to scatter every phonon. The conductivity in grains includes 0.16 W/(m K) of tunnelling, which was calculated again with the walls' scattering added to the modes' widths. The values by axis within one grain include tunnelling.", "Tunnelling isn't calculated again for the mean values without four-phonon scattering and with one isotope of each element, but is held at 0.16 W/(m K).", "By the fitted force constants, the lowest optical mode at Γ is 77 cm⁻¹, with 68% of its kinetic energy on Ba and 25% on As; and the lowest mode of the waves that double the cell, at M, is 47 cm⁻¹, moving the atoms mostly perpendicular to c, with 42% of its kinetic energy on Ba, 36% on As and 20% on Sr. A mode can be low because its atoms are heavy, so these shares needn't show which atom is held most loosely.", "At 600 K its phonons are strongly damped. Heat then also shifts their frequencies, which is left out, and can change the value by a third or more.", "A separate calculation of its harmonic spectrum, by frozen waves, found no imaginary mode at its own wavevectors.", "The remaining notes are on the crystal's structure and ground state.", "At its size, the gap in r²SCAN+rVV10 is typically 20 to 40% too narrow, by our tests, and can be under half the real one."]}, "run_times": {"this_property": ["Drawing of randomly displaced supercells: 2 s on 4 vCPUs (AMD EPYC).", "r²SCAN+rVV10 single point, 94 runs: from 8 s (48 atoms, 4 k-points) to 36 s (60 atoms, 12 k-points) on 16 vCPUs (AMD EPYC), summing to 27 min.", "r²SCAN DFPT permittivity and Born charges with their ground state (12 atoms, 80 k-points, 252-point k-mesh for the density and further k-points of its own for the field's response): 62 s on 16 vCPUs (AMD EPYC).", "phono3py and FourPhonon, phonon Boltzmann transport with three-phonon scattering and randomly sampled four-phonon processes, after a fit of force constants to given forces (12 atoms, 891 three-phonon q-points): 5.5 min on 16 vCPUs (AMD EPYC).", "Together these used 8.8 vCPU-hours."]}}